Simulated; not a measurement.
{"formula": "YCo2B2", "space_group": "I4/mmm", "property": "vacancy", "of": {"defect": "B vacancy", "charge": 0}, "method": {"name": "r²SCAN supercell, relaxed in a fixed cell", "program": "dft", "known_error": "In 25 pure metals the vacancy's energy was 0.3 eV from the measured one on average and up to 1.1 eV off; no alloy or metallic compound was checked, and of magnetic compounds only two oxides, whose O vacancies were 0.3 and 0.9 eV too high."}, "notes": ["It is in a supercell of 60 atoms that repeats every 9.4 Å.", "In the compound the chemical potential of B is at most its element's, and wherever it is lower, the vacancy costs less by as much."], "caution": "The crystal's structure or ground state is in some doubt; see the notes after the results.", "values": {"formation_energy_with_its_atom_put_in_its_element_eV": 2.65, "the_same_with_no_atom_moved_eV": 2.77, "element_as": "α-rhombohedral B (space group R-3m)", "change_of_net_moment_muB": 0.0}, "structure": {"cell": {"a": 3.531, "c": 9.425}, "sites": [["Y", "2a", 0, 0, 0], ["Co", "4d", 0, 0.5, 0.25], ["B", "4e", 0, 0, 0.3451]], "relaxed_in": "r²SCAN", "starting_structure": "a calculated one from the Materials Project"}, "ground_state": {"method": "r²SCAN", "program": "dft", "energy_above_hull_meV_per_atom": 0, "magnetic_order": "none"}, "notes_on_the_results": {"notes": ["Relaxing moves the nearest atoms: 4 Co by 0.03 Å outwards.", "A learned potential (PET-OMat) gave DFT its first guess, and found no other low minimum by pushing the atoms around this vacancy.", "The remaining notes are on the crystal's structure and ground state.", "Learned potentials relaxed some other structures of this formula and put them higher, and DFT didn't calculate them, so one may still be lower."]}, "run_times": {"this_property": ["The learned potential PET-OMat, relaxations of a supercell with a vacancy (59 atoms, 1 defect position): 27 s on 16 vCPUs (AMD EPYC).", "r²SCAN relaxation in a fixed cell, 2 runs (3×3×3 k-mesh, 4 steps): 31 s (60 atoms) and 33 s (59 atoms) on 16 vCPUs (AMD EPYC).", "r²SCAN single point, 4 runs (59 atoms): from 19 s (3×3×3 k-mesh) to 84 s (192 k-points) on 16 vCPUs (AMD EPYC), summing to 3.4 min.", "r²SCAN single point, 2 runs (5 atoms): 6 s (324 k-points) and 14 s (2,304 k-points) on 4 vCPUs (AMD EPYC).", "Together these used 80 vCPU-minutes.", "Its runs, timed or not, include those on the perfect crystal, but not any shared ones behind its element's energy."]}}